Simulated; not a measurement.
{"step": "CH3CH* → CH2CH* + H*", "face": "ε-TaN(10-11)", "about": "Part of a network of reactions for the thermal atomic layer deposition of TaN on itself. The slab was cut from the crystal at rev-vdW-DF2's lattice (a = 5.210, c = 2.913 Å), and is 9.2 Å thick, with its lowest 58% of atoms held and N outermost. In rev-vdW-DF2 it had the lowest surface energy of 12 endings with the film's own formula, of 4 low-index faces that aren't polar, each in its smallest cell. In rev-vdW-DF2's tests of this slab with Cl, CO and an adatom, a finer k-mesh than the energies' moved an energy of adsorption by up to 0.02 eV (0.7%), a wider cell (where the site was the same) by 0.006 eV (0.3%), and more held layers by 0.03 eV (1.1%), where the percentages are of those energies' mean size. Vibrations are taken on a rigid slab, so by the reduced mass the stretch of a bond to one of its N, other than H's, can be a quarter or more too low. The film is taken to be this form of the crystal, though it may grow in another, or be amorphous.", "method": "Plane-wave PAW DFT in our DFT code. rev-vdW-DF2 made the structures and vibrations, from starts that learned potentials proposed, and r²SCAN+rVV10, optB88-vdW and RPBE are single points on those structures. optB88-vdW is close kin to rev-vdW-DF2, so their agreement shows little, and RPBE has no dispersion, so it binds large fragments too weakly. A star marks what is adsorbed. Each fragment is alone in its cell on a clean face, where a film that grows is crowded and rough. Energies are electronic, with no zero-point energy unless they say so. The slab is Ta48N48, with its lowest 56 atoms held, in a cell of 1.12 nm² by 25 Å, with a dipole correction. Its k-mesh is 2×2 shifted for structures and 3×3 shifted for energies, which are extrapolated from a Gaussian smearing of 0.2 eV. Each energy had a search for lower electronic states. rev-vdW-DF2's also tested for a magnet, and the other methods have spin only where it found one. Wavenumbers are with the slab held still, so by the reduced mass the stretch of a bond to one of its atoms is too low, by up to about half where that atom is much the lighter. Reactants and products are each at their lowest found, and apart, from runs that aren't among those timed here. Atoms count as bonded within 1.22 times the sum of their covalent radii plus 0.1 Å, and hollows of different stacking aren't told apart.", "search": "The learned potential PET-MAD began 18 scans and 40 guesses with the bonds half made, and refined the lowest, which it also tried at 24 other places. Another learned potential climbed from 32 copies of the lowest tops. DFT tried 3 of the lowest paths, and a lower one may exist. Moves between sites and conformers are taken to be faster than the step. One calculator jumped between all these structures, which is the likely cause of any warning on its trajectory's energy.", "known_errors": ["Against 15 barriers of small molecules on Ru, Rh, Ir and NiAl, derived from measurements (three are those of functionals that match molecular beams, one of them RPBE), the mean absolute error was 0.41 eV (46% of the mean size) in rev-vdW-DF2, 0.50 (55%) in r²SCAN+rVV10, 0.35 (39%) in optB88-vdW and 0.16 (18%) in RPBE. On average rev-vdW-DF2 put the 7 from the gas 0.56 eV (77%) too low, the 5 splittings on the surface 0.29 eV (31%) too low and the 3 recombinations 0.28 eV (22%) too high. In rev-vdW-DF2, 29 differences between them of over 0.2 eV (0.87 on average) were 58% off, and 86% had the right sign. So rev-vdW-DF2 missed our pass mark (0.2 eV and 25%, with differences under 50% off and 85% right in sign). RPBE met it. Trends between faces are barely tested. No measured case had a halogen, a precursor or a large ligand, or was on Mo or a silicide.", "A random 162 steps were searched again on PET-MAD alone, about three times as hard and from another seed. In rev-vdW-DF2 its top was over 0.1 eV lower (about 14% of a typical barrier) in 24, and that much higher in 11. Only 10 of the lower ones were converged saddles that lead to the products, and those were at most 0.5 eV lower.", "As a test of the program alone, VASP made r²SCAN+rVV10 single points on the same structures for 1099 steps of smaller fragments without spin. Its barriers differed from our DFT code's by a mean 0.004 eV (0.6% of their mean size), and by at most 0.03."], "outcome": "The top is a saddle that was converged on DFT's forces, with a negative curvature along its mode. DFT relaxations from its two sides gave the structures before and after it. Those could stop at 0.05 eV/Å, so either may be a shelf and no true minimum.", "top_above_the_reactants_eV": {"rev-vdW-DF2": 0.58, "r²SCAN+rVV10": 0.56, "optB88-vdW": 0.56, "RPBE": 0.73, "range": "0.17 eV, 28% of their mean size (0.02 eV without RPBE)"}, "reaction_energy_eV": {"rev-vdW-DF2": -0.71, "r²SCAN+rVV10": -0.83, "optB88-vdW": -0.66, "RPBE": -0.38, "range": "0.45 eV, 70% of their mean size (0.17 eV without RPBE)", "signs": "agree"}, "rates": {"about": "By transition-state theory, at kT/h over the highest in free energy of the top and the two sides, with no tunnelling, diffusion or count of equivalent paths. Where two fragments meet, a constant is per site, and is to be multiplied by both coverages. The adsorbate's atoms vibrate harmonically on a rigid slab, with imaginary modes and those under 50 cm⁻¹ raised to that, which understates the entropy of what is loosely bound.", "°C": [200, 300, 400], "forward": {"rev-vdW-DF2_zero_point_change_to_the_top_eV": -0.1, "rev-vdW-DF2_prefactor_over_the_top_at_300_°C_per_s": "3.5e+12", "log10_rate_constant_per_s": {"rev-vdW-DF2": [7.4, 8.3, 9.0], "r²SCAN+rVV10": [7.5, 8.4, 9.1], "optB88-vdW": [7.6, 8.5, 9.1], "RPBE": [5.8, 7.0, 7.8], "range": [1.8, 1.5, 1.3], "range_without_RPBE": [0.2, 0.2, 0.1]}}, "backward": {"rev-vdW-DF2_zero_point_change_to_the_top_eV": 0.02, "rev-vdW-DF2_prefactor_over_the_top_at_300_°C_per_s": "1.9e+13", "log10_rate_constant_per_s": {"rev-vdW-DF2": [-0.8, 1.7, 3.5], "r²SCAN+rVV10": [-1.9, 0.8, 2.7], "optB88-vdW": [0.0, 2.4, 4.0], "RPBE": [1.1, 3.3, 4.8], "range": [3.0, 2.5, 2.1], "range_without_RPBE": [1.9, 1.6, 1.3]}}}, "in_rev-vdW-DF2": {"apart": {"CH3CH*": "C to 3 Ta; C to 1 Ta; H to 1 Ta", "CH2CH*": "C to 3 Ta; C to 2 Ta; H to 1 Ta", "H*": "H to 2 Ta"}, "along_the_path": {"before": {"eV_against_the_top_on_the_structures_mesh": -0.29, "parting_C3–H6_Å": 1.19, "bonded": "C to 2 Ta; C to 1 Ta; H to 1 Ta"}, "top": {"eV_against_the_top_on_the_structures_mesh": 0.0, "parting_C3–H6_Å": 1.81, "bonded": "C to 2 Ta; C to 1 Ta; H to 1 Ta"}, "after": {"eV_against_the_top_on_the_structures_mesh": -0.01, "parting_C3–H6_Å": 2.09, "bonded": "C to 2 Ta; C to 1 Ta; H to 1 Ta"}}, "at_the_top": {"bonds_to_the_slab_Å": {"C1–Ta(s)": [2.19, 2.33], "C3–Ta(s)": [2.46], "H6–Ta(s)": [1.82]}, "own_bonds_Å": {"C1–H2": 1.1, "C1–C3": 1.4, "C3–H4": 1.09, "C3–H5": 1.11}, "bader_charge_e": -0.96, "bader_charges_e": {"C1": -0.56, "H2": 0.01, "C3": -0.14, "H4": 0.06, "H5": -0.02, "H6": -0.3}, "work_function_eV": {"clean": 4.28, "with_it": 4.17}, "d_band_centre_of_the_bonded_atoms_when_clean_eV": 0.93, "largest_move_of_a_slab_atom_Å": 0.16, "wavenumbers_cm-1": "316i 145 217 326 419 479 579 807 921 964 1006 1218 1278 1446 1680 2863 2956 3051", "structure_Å": "C1 0.00 0.00 0.78; H2 0.93 0.24 1.32; C3 -1.12 0.32 1.54; H4 -1.04 0.61 2.60; H5 -2.14 -0.04 1.30; H6 -1.61 2.03 1.23; Ta(s) 0.39 -0.94 -1.17; Ta(s) -0.89 1.78 -0.42"}}, "run_times": ["a search for a fragment's poses with the learned potential PET-MAD (102 atoms): 178 s on 16 vCPUs (AMD EPYC).", "a search for a step's saddles with the learned potential PET-MAD (102 atoms): 874 s on 16 vCPUs (AMD EPYC).", "rev-vdW-DF2 search for a saddle and its ends in our DFT code, with the learned potential PET-MAD choosing the steps (102 atoms): 3,054 s on 16 vCPUs (Intel Xeon).", "rev-vdW-DF2 relaxation of a slab in our DFT code (96 atoms): 72 s on 16 vCPUs (AMD EPYC).", "rev-vdW-DF2 single point on a slab in our DFT code, with a search for lower electronic states, 3 runs (96 to 102 atoms): 51 to 1,028 s each on 16 vCPUs (Intel Xeon).", "r²SCAN+rVV10 single point on a slab in our DFT code, with a search for lower electronic states, 2 runs (96 to 102 atoms): 281 to 514 s each on 16 vCPUs (AMD EPYC, Intel Xeon).", "optB88-vdW single point on a slab in our DFT code, with a search for lower electronic states, 2 runs (96 to 102 atoms): 78 to 334 s each on 16 vCPUs (AMD EPYC, Intel Xeon).", "RPBE single point on a slab in our DFT code, with a search for lower electronic states, 2 runs (96 to 102 atoms): 153 to 256 s each on 16 vCPUs (Intel Xeon).", "searches for saddles and their ends with a learned potential, and not DFT (102 atoms): 23 s on one shared H100.", "rev-vdW-DF2 force constants of an adsorbate by finite differences in our DFT code (102 atoms): 2,590 s on 16 vCPUs (Intel Xeon)."]}